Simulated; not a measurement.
{"formula": "Ta6Mo5Ni", "space_group": "Immm", "property": "plasma frequency and Fermi velocity", "method": {"name": "r²SCAN", "program": "The DFT code and BoltzTraP2 26.3.1", "known_error": "In our tests on 28 metals, its plasma frequencies missed the measured ones by 13% in the median and were mostly too high, most of all in the magnets Fe and FeSn, at 1.7 and 2.6 times the measured."}, "notes": ["The sums over the Fermi surface are at 300 K, without spin–orbit coupling. The plasma frequency is Drude's, unscreened. All electrons are taken to have one mean free path λ, which isn't calculated. Correlations that make electrons heavier are left out.", "These are the figures of the magnetic order that is given, and can change much with that order."], "caution": "Some of these results are doubtful; see the notes after them.", "values": {"plasma_frequency_eV": 4.09, "rms_fermi_velocity_1e5_m_per_s": 4.4, "resistivity_times_mean_free_path_1e-16_ohm_m2": 14.6, "lowest_plasma_frequency_eV": 3.96, "highest_plasma_frequency_eV": 4.31, "resistivity_times_mean_free_path_along_best_axis_1e-16_ohm_m2": 13.9, "resistivity_times_mean_free_path_along_worst_axis_1e-16_ohm_m2": 15.0}, "structure": {"cell": {"a": 4.513, "b": 6.39, "c": 13.561}, "sites": [["Ta", "4g", 0, 0.2471, 0], ["Ta", "8l", 0, 0.2513, 0.3331], ["Mo", "2b", 0, 0.5, 0.5], ["Mo", "4i", 0, 0, 0.1671], ["Mo", "4j", 0.5, 0, 0.3378], ["Ni", "2c", 0.5, 0.5, 0]], "relaxed_in": "r²SCAN", "starting_structure": "a calculated one from the Alexandria database"}, "ground_state": {"method": "r²SCAN", "program": "dft", "energy_above_hull_meV_per_atom": 35, "magnetic_order": "antiferromagnetic", "kind_of_order_is_decided_in_this_method": false}, "notes_on_the_results": {"notes": ["The plasma frequency is 4.31 eV along b, 3.98 along a and 3.96 along c, with a root mean square of 4.09. On their own k-mesh, these sums have 0.54 states per eV and atom at the Fermi level.", "The resistivity times λ is 13.9 × 10⁻¹⁶ Ω m² along b, 14.8 along a and 15.0 along c, with a harmonic mean of 14.6.", "These figures aren't quite converged: between the two densest k-meshes that were used, the lowest, the middle and the highest plasma frequency differ by 0.10, 0.10 and 0.17 eV, and their root mean square by 3%.", "A check of the slopes at some points suggests that the interpolation makes the plasma frequency about 4% too low.", "The remaining notes are on the crystal's structure and ground state.", "The magnetic order is undecided, since the lowest states are too close to rank with confidence. Only some starts reach its moments, and DFT often gives such a metal moments that the real one lacks, so this one's may not be real."]}, "run_times": {"this_property": ["r²SCAN single point with band energies, 67 runs (24 atoms, 288 k-points, spin-polarised): from 1.7 min (bands at 61 k-points) to 4.3 min (bands at 293 k-points) on 16 vCPUs (AMD EPYC), summing to 3.5 h.", "BoltzTraP2, band interpolation and Boltzmann transport, 4 runs (24 atoms): from 6 s (28 bands, 432 irreducible k-points) to 12 s (28 bands, 1,171 irreducible k-points) on 4 vCPUs (AMD EPYC), summing to 32 s.", "BoltzTraP2, band interpolation and Boltzmann transport, 2 runs (24 atoms, 28 bands): 77 s (3,596 irreducible k-points) and 7.1 min (10,537 irreducible k-points) on 32 vCPUs.", "Together these used 61 vCPU-hours."]}}